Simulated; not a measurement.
{"formula": "ScNi2In", "space_group": "Fm-3m", "property": "relaxed structure and formation energy", "method": {"name": "r²SCAN", "program": "dft", "known_error": "On alloys and other crystals with few anions or none in our tests, it missed measured formation enthalpies by 0.05 eV per atom and volumes by 1.5% on average."}, "notes": ["A learned potential took the relaxation's first steps, and DFT finished it. No distortion of lower symmetry was looked for, except any that an order of spins or orbitals brings, so the crystal may be unstable against one.", "The hull is built from a list of measured and predicted phases of these elements, in the same method. Most of those were relaxed by a learned potential and then loosely by DFT, which in a few left the potential's cell as it was.", "In our tests the cohesive energies of 22 transition metals missed by 0.4 eV per atom on average, and a compound carries its elements' errors in proportion.", "The states at the Fermi level are averaged over about 0.1 eV.", "Our list of phases has no other structure of this formula, so none was compared."], "values": {"formation_energy_eV_per_atom": -0.457, "energy_above_hull_meV_per_atom": 7, "cohesive_energy_eV_per_atom": 4.39, "band_gap_eV": 0.0, "states_at_fermi_level_per_eV_per_atom": 0.58, "unenhanced_sommerfeld_coefficient_mJ_per_K2_per_mol_of_atoms": 1.38, "density_g_per_cm3": 7.65, "volume_Å3_per_atom": 15.05, "magnetic_order": "none", "dimensions_of_bonding": 3, "is_polar": false, "nearest_neighbours_Å": {"Ni–In": 2.69, "Sc–Ni": 2.69}, "neighbours": {"Sc": "8 Ni at 2.69 Å and 6 In at 3.11 Å", "Ni": "4 In at 2.69 Å, 4 Sc at 2.69 Å and 6 Ni at 3.11 Å", "In": "8 Ni at 2.69 Å and 6 Sc at 3.11 Å"}, "lowest_mixture_of_other_formulas": [{"formula": "Sc3Ni2In4", "space_group": "P-6", "share_of_atoms": 0.375, "formation_energy_eV_per_atom": -0.542, "structure_is_from": "our own calculations"}, {"formula": "ScNi4In", "space_group": "F-43m", "share_of_atoms": 0.375, "formation_energy_eV_per_atom": -0.4, "structure_is_from": "the Materials Project"}, {"formula": "Sc3Ni8In", "space_group": "R3m", "share_of_atoms": 0.25, "formation_energy_eV_per_atom": -0.445, "structure_is_from": "Alexandria"}], "energy_above_that_mixture_meV_per_atom": 7}, "structure": {"cell": {"a": 6.221}, "sites": [["Sc", "4a", 0, 0, 0], ["Ni", "8c", 0.25, 0.25, 0.25], ["In", "4b", 0.5, 0.5, 0.5]], "relaxed_in": "r²SCAN", "before_relaxation": {"source": "a calculated one from the Materials Project", "space_group": "Fm-3m", "cell": {"a": 6.228}, "sites": [["Sc", "4a", 0, 0, 0], ["Ni", "8c", 0.25, 0.25, 0.25], ["In", "4b", 0.5, 0.5, 0.5]]}}, "notes_on_the_results": {"notes": ["The formation energy is relative to hcp Sc (ferromagnetic in r²SCAN, unlike the real metal; the moments lower it by about 40 meV per atom), ferromagnetic fcc Ni and tetragonal In.", "The relaxed crystal is itself among the listed phases, one from the Materials Project, and the Materials Project or the COD lists a sample in its space group.", "No lower state came from starting with parallel or opposed spins."]}, "run_times": {"relaxation_and_ground_state": ["r²SCAN single point, 10 runs: from 1 s (4 atoms, 8×8×8 k-mesh, light settings) to 24 s (8 atoms, 256 k-points, spin-polarised, light settings) on 4 vCPUs, summing to 1.8 min.", "r²SCAN relaxation, 3 runs (4 atoms, 4 steps): from 13 s (15×15×15 k-mesh) to 58 s (9×9×9 k-mesh, spin-polarised) on 4 vCPUs (AMD EPYC), summing to 89 s.", "r²SCAN single point with band energies (4 atoms, 9×9×9 k-mesh, bands at 132 k-points): 3 s on 4 vCPUs (AMD EPYC).", "Together these used 13 vCPU-minutes."]}}